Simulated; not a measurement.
{"formula": "Sr2ZnBiSb", "space_group": "Cmc2_1", "property": "refractive index and optical absorption", "method": {"name": "r²SCAN with spin–orbit coupling, by independent particles, with the shift that would give HSE06's gap without the coupling, and without excitons, local fields or phonons", "program": "dft", "known_error": "In our tests it missed 15 measured gaps of compounds of Tl, Pb or Bi by 0.4 eV on average, mostly too low, and eight refractive indices were 4% too high."}, "notes": ["Each transition is smeared by 0.1 eV, which limits how well an onset is placed.", "The remaining notes are on the crystal's structure and ground state.", "The ground state's two gaps alone don't show whether spin–orbit coupling has inverted the bands.", "Without spin–orbit coupling, the gap in r²SCAN+rVV10 of a compound of Pb, Bi or Po can be far wider than the real one, as it is in PbTe and Bi₂Te₃.", "With spin–orbit coupling a gap in r²SCAN+rVV10 is usually too narrow, unless the bands are inverted, so it needn't be nearer the real one than the gap without."], "caution": "Some of these results are doubtful; see the notes after them.", "values": {"refractive_index_at_long_wavelengths": 3.61, "electronic_permittivity": 13.0, "refractive_index_at_589_nm": 4.23, "refractive_index_at_589_nm_by_polarisation": {"along a": 4.4, "along b": 4.18, "along c": 4.11}, "birefringence_at_long_wavelengths": 0.112, "birefringence_at_589_nm": 0.291, "abbe_number": null, "onset_of_direct_absorption_at_1_per_μm_eV": 0.4, "onset_above_band_gap_eV": 0.04, "onset_of_direct_absorption_at_10_per_μm_eV": 1.75, "direct_absorption_at_589_nm_per_μm": 18, "efficiency_of_an_ideal_solar_cell_0.5_μm_thick_by_direct_absorption_percent": 7.0}, "structure": {"cell": {"a": 4.716, "b": 17.783, "c": 7.715}, "sites": [["Sr", "4a", 0, 0.0222, 0], ["Sr", "4a", 0, 0.2033, 0.3019], ["Zn", "4a", 0, 0.4126, 0.151], ["Bi", "4a", 0, 0.1661, 0.7372], ["Sb", "4a", 0, 0.4344, 0.7861]], "relaxed_in": "r²SCAN+rVV10", "starting_structure": "a calculated one from the Open Quantum Materials Database"}, "ground_state": {"method": "r²SCAN+rVV10", "program": "dft", "energy_above_hull_meV_per_atom": 21, "magnetic_order": "none"}, "notes_on_the_results": {"notes": ["Every transition is moved up by 0.17 eV, which without the coupling would make the least direct gap 0.70 eV, as in HSE06. The coupling narrows r²SCAN's least direct gap by 0.34 eV, to 0.19 eV, which the shift makes 0.36 eV. It narrows r²SCAN's band gap by 0.34 eV, and the same change turns the 0.70 eV in HSE06 into 0.35 eV.", "Some polarisation reaches 1 per μm at 0.36 eV, and at 0.57 eV all of them do, a spread of 0.21 eV. By axis, it is first reached at 0.57 eV along a, 0.36 eV along b and 0.40 eV along c.", "Up to 7 eV, the mean ε₂, smoothed, has a peak of 16 at 3.3 eV.", "Light of 589 nm lies above the direct gap, so the index there is the real part of a complex one, which we haven't tested and which can change fast with the wavelength. The mean index rises by 0.1917 from 656 to 486 nm, for an Abbe number of 16.9, which doesn't count, since the crystal absorbs at or near those wavelengths.", "Sunlight (AM1.5G) offers 67.6 mA/cm² above the band gap of 0.35 eV, of which a film 500 nm thick on a mirror, with no reflection at its front, absorbs 64.1. With only the radiative loss of a perfect absorber with that gap, a film's efficiency would be 7.0%.", "Without the coupling, by the same functional and shift, absorption would reach 1 per μm at 0.80 eV, which is 0.10 eV above its band gap of 0.70 eV; the spread between polarisations would be 0.15 eV; at 589 nm the absorption would be 14 per μm and the index 4.13; a film's efficiency would be 21.5%.", "The coupling could be strong enough here to have inverted the bands, which this crystal's symmetry wouldn't show. If it has, this isn't an ordinary insulator's spectrum."]}, "run_times": {"this_property": ["r²SCAN single point, 2 runs (10 atoms): 13 s (36 k-points) and 29 s (144 k-points) on 4 vCPUs (AMD EPYC).", "r²SCAN single point with band energies (10 atoms, 80 k-points, bands at 102 k-points): 19 s on 16 vCPUs (AMD EPYC).", "r²SCAN single point with band energies (10 atoms, 80 k-points, bands at 16 k-points): 18 s on 4 vCPUs (AMD EPYC).", "HSE06 single point with band energies (10 atoms, 48 k-points, bands at 1 k-point): 34 s on 16 vCPUs (AMD EPYC).", "r²SCAN+SOC single point with band energies (10 atoms, 48 k-points, with a search for the band edges over many further k-points): 25 s on 16 vCPUs (AMD EPYC).", "r²SCAN+SOC ground state and band symmetries (10 atoms, 144 k-points): 1.7 min on 16 vCPUs (AMD EPYC).", "r²SCAN+SOC single point with independent-particle optics (10 atoms, 80 k-points, 2,160-point k-mesh for the optics, 154 empty bands): 35 min on 32 vCPUs (AMD EPYC).", "r²SCAN single point with independent-particle optics (10 atoms, 80 k-points, 2,160-point k-mesh for the optics, 77 empty bands): 5.3 min on 16 vCPUs (AMD EPYC).", "r²SCAN single point with independent-particle optics (10 atoms, 135 k-points, 77 empty bands): 18 min on 4 vCPUs (AMD EPYC).", "Together these used 22 vCPU-hours."]}}